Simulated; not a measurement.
{"material": "amorphous Si₂₇Al₂₁Te₅₂ oxide", "nominal_atomic_percent": {"Al": 7.25, "O": 65.46, "Si": 9.33, "Te": 17.96}, "how_its_cells_were_made": "The learned potential PET-MAD-S 1.6 cooled 6 melts of about 100 atoms (starting temperature 3400 to 4300 K) at 74 to 94 K/ps, with its pressure corrected to DFT's, to 45% of their starting temperature, and then to 300 K in a few ps. VASP, in r²SCAN+rVV10 without spin, then relaxed each glass's atoms and volume at 0 K. Springs kept the hot anions from pairing. So fast a quench leaves more disorder than a real glass has, and the composition may really crystallise or unmix.", "cell": "Number 6 of 6. One cell's values scatter about the glass's.", "atoms_in_the_cell": {"Al": 8, "O": 66, "Si": 9, "Te": 18}, "structure": {"method": "A learned potential's quench, last relaxed in r²SCAN+rVV10 by our DFT code.", "cubic_cell_side_angstrom": 11.696, "positions_angstrom": {"Al": [[1.09, 1.26, 8.6], [7.09, 8.56, 9.96], [7.5, 7.62, 5.12], [9.76, 9.89, 9.31], [3.21, 5.49, 8.82], [6.63, 0.72, 3.23], [9.79, 4.57, 10.91], [3.31, 9.8, 6.75]], "O": [[7.22, 2.2, 2.43], [4.41, 6.27, 7.88], [7.01, 8.74, 8.24], [6.27, 5.29, 10.75], [1.45, 4.79, 4.42], [10.23, 3.04, 6.88], [1.27, 0.56, 5.6], [6.25, 6.79, 5.97], [10.82, 5.52, 7.82], [6.78, 11.43, 0.29], [5.26, 8.78, 1.75], [10.22, 8.24, 8.88], [3.96, 5.37, 0.41], [3.99, 4.05, 9.54], [6.33, 2.63, 10.22], [0.57, 2.92, 8.68], [10.92, 10.56, 5.73], [11.44, 4.02, 2.19], [7.77, 4.82, 3.63], [9.04, 10.67, 7.92], [0.21, 1.4, 1.11], [11.35, 6.96, 3.16], [1.48, 0.65, 10.22], [7.72, 2.34, 7.97], [5.26, 3.55, 3.92], [8.83, 3.7, 9.76], [2.45, 7.33, 3.47], [3.65, 11.18, 5.73], [10.62, 11.47, 3.22], [2.97, 1.1, 1.0], [10.38, 4.59, 4.42], [8.11, 9.13, 5.8], [6.81, 6.71, 1.24], [0.09, 0.04, 7.9], [10.93, 10.57, 10.45], [8.24, 10.0, 10.36], [4.14, 8.39, 6.29], [8.61, 5.11, 0.38], [2.65, 1.15, 7.68], [1.73, 5.23, 7.92], [1.11, 10.69, 0.83], [10.8, 5.97, 10.48], [3.77, 5.87, 5.43], [5.59, 8.65, 10.78], [1.55, 9.82, 6.83], [1.58, 6.19, 1.07], [1.73, 2.51, 2.76], [2.44, 6.33, 10.17], [10.9, 3.35, 11.42], [5.15, 0.22, 2.4], [5.34, 1.07, 7.31], [3.94, 10.42, 8.34], [9.71, 9.47, 1.83], [7.72, 2.82, 5.44], [9.07, 6.8, 4.88], [0.67, 9.39, 3.64], [7.94, 11.27, 3.06], [7.08, 8.03, 3.5], [6.04, 0.96, 4.83], [3.53, 2.12, 5.35], [3.26, 8.02, 0.27], [4.04, 10.5, 0.17], [6.24, 11.35, 9.37], [7.97, 7.21, 10.56], [5.03, 6.42, 3.06], [8.36, 1.03, 10.22]], "Si": [[4.6, 8.94, 0.28], [6.04, 7.53, 2.42], [0.55, 11.04, 6.52], [4.7, 6.89, 6.43], [7.45, 6.11, 11.59], [2.82, 6.45, 0.02], [7.41, 11.44, 10.49], [2.84, 0.82, 6.02], [7.83, 2.47, 9.6]], "Te": [[9.31, 11.26, 1.78], [1.6, 0.55, 2.17], [10.57, 9.67, 4.09], [5.01, 3.94, 11.09], [6.53, 3.94, 2.58], [9.52, 5.89, 3.33], [11.52, 6.88, 9.05], [5.48, 2.47, 5.73], [3.35, 5.6, 3.64], [4.47, 0.44, 8.81], [0.74, 3.24, 0.74], [0.28, 3.43, 3.98], [4.88, 0.47, 0.61], [0.36, 4.1, 7.23], [1.04, 7.82, 2.27], [7.4, 10.21, 7.14], [1.1, 10.56, 10.66], [8.49, 3.72, 6.87]]}}, "density": {"method": "The volume that VASP's r²SCAN+rVV10 gave after the learned potential's quench.", "known_error": "It was 4% from the measured density (root mean square) in 45 oxide glasses and dense films.", "g_per_cm3": 3.97}, "thermal_conductivity": {"method": "Calculated by the harmonic theory of Allen and Feldman, in r²SCAN+rVV10 without spin, by our plane-wave PAW DFT code. That relaxed the cell's atoms again at its volume, to 0.003 eV/Å, and found its force constants by perturbation theory, at 500 eV and Γ. They were interpolated to 4×4×4 wavevectors, with the long-ranged forces of the Born charges. A mode's diffusivity sums its couplings to the others by the heat flux, and we gave that sum's delta function a Gaussian's standard deviation of 1.1 meV, which is four spacings of the lower half of the modes. The modes have Bose–Einstein statistics, and the structure is frozen at every temperature. Anharmonicity, the long free paths of sound waves, any electrons' heat and a film's interfaces are left out.", "known_error": "It usually reads low, and it failed its check on films. For about 55 bulk oxide glasses at room temperature, it gave a median 0.8 of the measured value, and 0.65 to 1.1 for eight in ten. About a quarter of those were measured as diffusivities, which we multiplied by our own heat capacities. For 19 oxide and nitride films the median was 0.8 too, but that range was 0.5 to 1.6, and it predicted the changes between one laboratory's films no better than assuming none. In–Zn and In–Ga–Zn oxides read 0.45 to 0.75, and no oxide of Hf or Zr could be checked. Other temperatures are nearly unchecked, and the cold values can be much lower still, as Si₃N₄'s was at 100 K.", "at_300_k_w_per_m_k": 0.483, "along_x_y_and_z_at_300_k_w_per_m_k": [0.517, 0.441, 0.491], "by_temperature_w_per_m_k": {"100 K": 0.286, "150 K": 0.365, "200 K": 0.418, "250 K": 0.455, "300 K": 0.483, "400 K": 0.519, "500 K": 0.541, "600 K": 0.555}}, "dielectric_response": {"method": "Perturbation theory in r²SCAN+rVV10 by our DFT code, on a shifted 2×2×2 mesh, with the ions' part from the harmonic modes at Γ. One soft mode can dominate that part in a cell.", "known_error": "These weren't themselves checked against measurements. In 356 oxide cells both constants were a median 2% above those of a method in VASP, whose static constant erred by about 25% against measured oxides. That one was 1.6 to 1.8 times too high for five of nine films with much La or Zr, and only 0.4 to 0.6 of the four highest measured constants, those of Nb₂O₅, SrTa₂O₆, LaLuO₃ and a bismuth borate.", "electronic_dielectric_constant": 3.17, "static_dielectric_constant": 8.73, "mean_born_charges_e": {"Al": 2.98, "O": -1.83, "Si": 3.37, "Te": 3.72}}, "run_times": ["r²SCAN+rVV10 relaxation, perturbation theory with a field and Allen–Feldman sums in our DFT code (101 atoms): 658 s on 16 vCPUs (AMD EPYC)."]}